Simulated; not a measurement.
{"series": "iPr-amd* + H2O2* → HiPr-amd* + OOH* (HiPr-amd is N,N'-diisopropylacetamidine, C8H18N2) (iPr-amd is N,N'-diisopropylacetamidinate, C8H17N2), on the clean faces of conductors", "what_changes": "the face", "about": "These values are gathered from the members' own records, and the series may have further members that aren't given here. A pair of members is compared in the methods that have both. The methods disagree on it if two put it in opposite orders, each by more than any stated margin, and it's otherwise too close to tell if one is within that margin. Signs are counted likewise. A percentage is null where the mean size is within the margin. Agreement between methods doesn't show that they're right.", "quantities": [{"quantity": "the barrier, as the rise from the reactants to the highest of them, the top and the products, in eV", "methods_and_checks": ["Plane-wave PAW DFT. rev-vdW-DF2 made the structures and vibrations, from starts that learned potentials proposed, and r²SCAN+rVV10, optB88-vdW and RPBE are single points on those structures. optB88-vdW is close kin to rev-vdW-DF2, so their agreement shows little, and RPBE has no dispersion, so it binds large fragments too weakly. A star marks what is adsorbed. Each fragment is alone in its cell on a clean face, where a film that grows is crowded and rough. Energies are electronic, with no zero-point energy unless they say so. Against 15 barriers of small molecules on Ru, Rh, Ir and NiAl, derived from measurements (three are those of functionals that match molecular beams, one of them RPBE), the mean absolute error was 0.41 eV (46% of the mean size) in rev-vdW-DF2, 0.50 (55%) in r²SCAN+rVV10, 0.35 (39%) in optB88-vdW and 0.16 (18%) in RPBE. On average rev-vdW-DF2 put the 7 from the gas 0.56 eV (77%) too low, the 5 splittings on the surface 0.29 eV (31%) too low and the 3 recombinations 0.28 eV (22%) too high. In rev-vdW-DF2, 29 differences between them of over 0.2 eV (0.87 on average) were 58% off, and 86% had the right sign. So rev-vdW-DF2 missed our pass mark (0.2 eV and 25%, with differences under 50% off and 85% right in sign). RPBE met it. Trends between faces are barely tested. No measured case had a halogen, a precursor or a large ligand, or was on Mo or a silicide."], "members": [{"member": "Co(0001)", "note": "On the lowest proposed path DFT couldn't converge this step's saddle, so the barrier is only an estimate, which may be too high or too low. Further bonds part past its top. ", "r²SCAN+rVV10": 0.3, "optB88-vdW": 0.3, "RPBE": 0.8}, {"member": "Cu(111)", "rev-vdW-DF2": 0.1, "r²SCAN+rVV10": 0.05, "optB88-vdW": 0.08, "RPBE": 0.56}]}]}